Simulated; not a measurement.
{"film": "NiSi2", "face": "NiSi₂(111)", "precursor": "NiCp(NO)", "co_reactants": ["Si2Cl6", "H2"], "abbreviations": {"CpH": "cyclopentadiene, C5H6", "Cp": "cyclopentadienyl, C5H5"}, "about": "A calculated cycle of thermal atomic layer deposition (ALD), in growth on one face of the film itself, so it says nothing of nucleation on another material. Its values are calculated, and use a measurement only where they say so. The precursor and the process may never have been tried, and volatility wasn't calculated. * marks an adsorbed species, (g) a gas and (s) a solid. Formulas show which atoms are joined, and no multiple bonds.", "caveat": "In rev-vdW-DF2's tests of this slab with Cl, CO and an adatom, a finer k-mesh than the energies' moved an energy of adsorption by up to 0.02 eV (2.5%), a wider cell (where the site was the same) by 0.009 eV (1.1%), and more held layers by 0.01 eV (1.2%), where the percentages are of those energies' mean size.", "series": ["Thermal ALD on NiSi₂(111) with Si2Cl6 and then H2, in which the metal's precursor changes", "Thermal ALD on NiSi₂(111) from NiCp(NO), in which the co-reactant changes", "Thermal ALD from NiCp(NO) and Si2Cl6 and then H2, in which the film or its face changes"], "conditions": "NiCp(NO) at 10 Pa for 2 s, then Si2Cl6 at 100 Pa for 10 s, then H2 at 100 Pa for 10 s, each followed by 5 s in vacuum.", "method": {"slab": "The slab was cut from the crystal at rev-vdW-DF2's lattice (a = 5.437 Å), and is 10.9 Å thick, with its lowest 50% of atoms held and Si outermost. In rev-vdW-DF2 it had the lowest surface energy of 18 endings of 9 low-index faces that aren't polar, each in its smallest cell, at chemical potentials midway between those of the film's equilibria with its two neighbouring solids.", "dft": "Plane-wave PAW DFT in our DFT code. Each adsorbed fragment and each step was calculated alone on a slab about 11 to 14 Å wide. Learned potentials proposed poses and paths, and rev-vdW-DF2 gave the structures and the adsorbates' harmonic vibrations. r²SCAN+rVV10, optB88-vdW and RPBE are single points on those. optB88-vdW is close kin to rev-vdW-DF2, so their agreement shows little. RPBE has no dispersion, and can leave a molecule unbound on those structures, which acts as a false barrier to its landing, so its kinetics means little for bulky precursors.", "network": "The steps were listed by rule: the loss of each ligand, the scissions of small fragments, chosen transfers of H and of ligands, and the ways to volatile products. A step outside that list may be faster. A metal complex or silane that any of our cycles doses is taken only in the pose in which it lands, even where a step makes it on the face. Some have a form that is lower by 0.2 to about 2 eV, so such a step can be far too slow. A larger ligand breaks down only by the one or two routes that a rough search with the learned potential PET-MAD found easiest, and takes H in one order. That choice matters: for one Ru precursor, adding other cycles' carbon fragments cut the growth 7 to 600 times, and the precursor's own deposition thousands of times.", "rates": "Harmonic transition-state theory, on the adsorbates' own modes less a saddle's lowest, with those under 50 cm⁻¹ raised to that, and ideal gases with their full entropy. There's no tunnelling, and equivalent paths count once. Diffusion and a molecule's landing in its adsorbed state are assumed to have no barrier. An atom joins or leaves a solid, with no barrier, as a bare adatom. On a flat face a lone one usually lies well above the solid, so the last ligand may leave more easily at a real step or island. A metal atom can also do so with one of the face's O, as at a kink, and in a further run with one halogen. Either can give etching, which may or may not be real. Where DFT's layers of a compound film's own elements, or of Al or Zn, gather into islands, atoms also pass straight between those and the solids, which can speed etching as well as growth, though a step's values are a lone adatom's. Other atoms first have to leave theirs.", "simulation": "Our own mean-field rate equations, with 15 sites a nm² and nothing fitted to measurements, ran from the clean face for up to 100 cycles. Residues can go on building up for thousands, so even a growth that isn't marked as still changing may later fall, or stop. By-products never return, one with a metal, Si or B but no C or H leaves no faster than its vapour pressure in that functional allows (where it isn't also a reactant, and the calculated solids and 100 Pa of O2 can make it up; RPBE's is often many powers of ten above the others', and can give false etching), and the face keeps its structure. In a cycle, residues stay on top and block the face, and a solid that their chemical potentials favour is only noted. The precursor was also run by itself, on the steps that all its cycles on this face share, and once more with its metal's carbides, nitrides, oxides and phosphides free to grow and one atomic layer of the film within reach. Any carbon of its own can also become graphite, with no barrier, in a third such run, and in no other. In those three its own O, and its N except on a nitride, are crowded as its other fragments are. No other solid has a surface of its own, so the model can miss the growth of an oxide that ends a real window. The cycles ended sooner only where they repeated exactly, or were very slow to integrate. Any others are marked as still changing if their deposit varied by over 5% plus 0.005 atoms a nm² in the last 30, unless they swing. A swing's mean can depend on the time steps. The metal and each calculated compound of the film's two elements can grow, with no barrier to nucleation or to mixing, though a bare metal atom reaches a compound only through its pure solid, and one atomic layer of the earlier film can react in each cycle, or in the whole of a reactant's run by itself. Many windows rest on that depth. Si or B that nothing takes up stays adsorbed, so its dose limits itself by assumption. Bare foreign adatoms that are under 1e-20 a site name no solid, unless the face also holds islands of them, or bare carbon chains.", "crowding": "A fragment's binding weakens as in DFT's layers of it, or of one with the same two or more atoms other than H, and steeply beyond the densest, which a small cell can make too sharp for a large ligand. Any other, and NH3, is raised by the layer's spreading pressure times its van der Waals footprint, and if it's volatile by at most its binding. Any attraction in DFT's layers is left out, unless single atoms gather into islands. A gas with a calculated vapour pressure counts as volatile above 1e-4 Pa, a sharp switch that can itself start or stop the growth. Only this cycle's own layers lend their curves, so another cycle on this face may crowd the same fragment differently. A molecule that may lie on top of the layer takes almost no room, so one that evaporates slowly can pile up past a layer. A metal complex's saddle is raised as its reactants are, and any other by the mean of its two sides. There are no hydrogen bonds between unlike species, so NH3 and H2O are hindered too much. In 5678 of our rev-vdW-DF2 calculations of a fragment or a saddle in a layer of another, made after this rule was chosen, the mean rise was 0.52 eV, and 0.80 eV by this rule, whose mean error was 0.50 eV (77% of the rises' mean size). 40% of those layers were of O, CO, Cl or F, and 75% on pure metals. A full layer can jam, since a step's products need their whole size in it, which can give a false lack of growth. Growth can be very sensitive to those sizes: making one residue 7% smaller cut one cycle's a hundredfold, and giving fragments that differ only in H their own sizes, in place of one, moved some onsets by over 200 K, in several functionals alike. The model also assumes that H crowds only H, that bare metal atoms crowd only each other, that a co-reactant's own O, N, halogen, Si, B, Al or Zn species crowd only each other (but for O beside a halide or oxide precursor), and that all the rest crowd each other. In DFT's layers those groups do crowd each other. The assumption stands in for a real layer's defects and for reactions on top of it, so the groups' amounts can add up to more than a real face holds. One further run has a single group. Where a layer was calculated in two cells, and its lone fragment binds more strongly in the wider one than in the narrower, that gain is left out, as is any smaller repulsion."}, "checks_against_measurements": ["This model missed our pass mark against published processes (70% of each outcome right, and temperatures within 50 K, better than guessing their median and 75% in order). So did an earlier version, whose cases guided its changes. It ran at its own doses, on flat faces, and is fitted to no case, but wasn't built blind to any. Growth counted, self-limited or not, at any temperature that the paper tried, unless one foreign solid stayed favoured. The figures are rev-vdW-DF2's. Its new cases are too few for a pass. Of 6 processes that grew the metal, it grew it in 3, but all of those are just old cases with one more dose. In 6 that grew an oxide or a nitride, it grew no metal, but nothing else either. For 7 precursors, its temperatures of decomposition were a mean 219 K from the published ones (42% of the absolute temperature; +162 K with its sign), or 120 K (23%; +40 K) if their carbon can become graphite, against 85 K for guessing their median. Many of the published ones are only upper bounds, and one is disputed. On the old cases, which are no test of the changes, it grew the metal in 19 of the 24 that did (RPBE in 4, and rev-vdW-DF2 in 2 if every adsorbate crowds every other), and wrongly in 3 of the 11 that didn't. It was off by 78 K (16%; +58 K) in 18 lowest reported temperatures of growth, against 47 K for guessing, and by 267 K (50%; +255 K) in 8 of decomposition, or 126 K (24%; +37 K) with graphite, against 86 K. Temperatures outside 50 to 650 °C count as those ends, and without graphite 9 of the 15 precursors didn't decompose below 650 °C. Most of the processes that grew the metal burn the ligands of Ru, Rh or Ir, and none confirms the model's growth from a chloride, or of a silicide or an aluminide.", "Against the tabulated enthalpies of 26 whole reactions of 12 precursors (halides, carbonyls and RuO₄), for each molecule of precursor, the mean absolute error was 1.57 eV (47% of the mean size) in rev-vdW-DF2, 1.59 (47%) in r²SCAN+rVV10, 1.94 (57%) in optB88-vdW and 1.76 (52%) in RPBE. Every one was too far uphill in every method, so the methods' spread doesn't show this error. VASP repeated three of them in all but RPBE, and was a further 0.05 to 0.36 eV uphill (2% to 13% of the error). In rev-vdW-DF2, 93 differences between them of over 0.3 eV (5.1 on average) were 15% off, and 95% had the right sign. So rev-vdW-DF2 missed our pass mark (0.5 eV and 15%). For 3 that burn two precursors' ligands, the mean absolute error was 5.53 eV (8.9% of the mean size) in rev-vdW-DF2, 4.46 (7.1%) in r²SCAN+rVV10, 5.67 (9.1%) in optB88-vdW and 4.88 (7.8%) in RPBE. So rev-vdW-DF2 missed our pass mark (the same).", "Against 15 barriers of small molecules on Ru, Rh, Ir and NiAl, derived from measurements (three are those of functionals that match molecular beams, one of them RPBE), the mean absolute error was 0.41 eV (46% of the mean size) in rev-vdW-DF2, 0.50 (55%) in r²SCAN+rVV10, 0.35 (39%) in optB88-vdW and 0.16 (18%) in RPBE. On average rev-vdW-DF2 put the 7 from the gas 0.56 eV (77%) too low, the 5 splittings on the surface 0.29 eV (31%) too low and the 3 recombinations 0.28 eV (22%) too high. In rev-vdW-DF2, 29 differences between them of over 0.2 eV (0.87 on average) were 58% off, and 86% had the right sign. So rev-vdW-DF2 missed our pass mark (0.2 eV and 25%, with differences under 50% off and 85% right in sign). RPBE met it. Trends between faces are barely tested. No measured case had a halogen, a precursor or a large ligand, or was on Mo or a silicide.", "Against 9 binding energies of H, O and small molecules on Ru, Rh and Ir, derived from measurements, the mean absolute error was 0.33 eV (29% of the mean size) in rev-vdW-DF2, 0.49 (43%) in r²SCAN+rVV10, 0.33 (29%) in optB88-vdW and 0.29 (25%) in RPBE. In rev-vdW-DF2, all of them were too strong. RPBE's error is mostly that of NH₃ and two alkanes, which it binds too weakly or not at all. In rev-vdW-DF2, 7 differences between them of over 0.2 eV (0.61 on average) were 25% off, and 100% had the right sign. So rev-vdW-DF2 missed our pass mark (0.2 eV and 25%, with differences under 50% off and 85% right in sign). Trends between faces are barely tested. No measured case had a halogen, a precursor or a large ligand, or was on Mo or a compound."], "this_network": {"fragments": 96, "steps": {"with a saddle": 133, "with no saddle on their lowest proposed path": 3, "with an estimated top": 2, "dropped, since a fragment of theirs falls apart by itself": 2}, "layers": 24}, "how_steps_are_given": "Each functional's list is the reaction energy and the barrier (electronic, in eV), and log10 of the rate constant per second at 200, 300 and 400 °C. All are for the bare face, and count from reactants that lie apart, so crowding changes them. A rate is the constant times each reactant's coverage, and a landing's is for one site at its dose's pressure. The bonds and the prefactor are rev-vdW-DF2's, and the prefactor goes with the electronic barrier at 300 °C. The lists of fastest steps rank only scissions, chosen transfers and desorption, and not additions or most other reverse steps, which may be faster.", "cycle": {"simulation": "rev-vdW-DF2's at 475 °C", "outcome": "self-limited growth, off the film's composition, with solid SiO2 favoured", "its last cycle's balance for each Ni atom, to two figures, without traces but with side reactions, which an endless supply of gas can make huge": "NiCp(NO)(g) + 2.9 Si2Cl6(g) + 6.8 H2(g) → 0.015 Ni3Si2(s) + 0.94 NiSi(s) + 0.95 CpH(g) + 4.7 SiCl2(g) + 0.05 C2H2(g) + 7.7 HCl(g) + 0.96 NH3(g) + 0.97 H2O(g)", "route": "One closed route along that cycle's net flows, for one unit of NiSi. Others run beside it, so its net reaction needn't be the balance.", "net": {"reaction": "NiCp(NO)(g) + 1/2 Si2Cl6(g) + 9/2 H2(g) → NiSi(s) + CpH(g) + 3 HCl(g) + NH3(g) + H2O(g)", "electronic energy, and free energy at 200, 300 and 400 °C with each gas at 1 bar, in eV": {"rev-vdW-DF2": [-2.03, -1.87, -1.94, -2.0], "r²SCAN+rVV10": [-2.32, -2.16, -2.23, -2.29], "optB88-vdW": [-1.73, -1.57, -1.64, -1.7], "RPBE": [-2.03, -1.87, -1.94, -2.0]}, "agreement": "The functionals agree on the sign at 300 °C, where they differ by up to 0.59 eV, or 30% of its mean size.", "by_other_methods": {"about": "Enthalpy at 298 K, partly from measurement. The gases and the solid's free atoms are in each method, in Gaussians, with rev-vdW-DF2's vibrations. The atoms condense by their elements' measured enthalpies of sublimation (CRC Handbook, 2000), and a compound forms from its elements in rev-vdW-DF2. It has no spin–orbit coupling, whose lowering of a heavy atom would put deposition further downhill. No rate or simulation uses it. Against the tabulated enthalpies of 12 reductions of gaseous halides and oxides by H₂, the mean absolute error was 0.46 eV (20% of the mean size) in ωB97M-V, 0.55 (23%) in ωB97M(2) and 0.35 (15%) in CCSD(T). So ωB97M-V missed our pass mark (0.5 eV and 15%). On the 26 reactions by which the slabs' methods were checked, the mean absolute error was 0.72 eV (21% of the mean size) in ωB97M-V, 0.85 (25%) in ωB97M(2) and 0.32 (9.4%) in CCSD(T). On the 3 that burn ligands, the mean absolute error was 1.68 eV (2.7% of the mean size) in ωB97M-V, 1.68 (2.7%) in ωB97M(2) and 0.32 (2.1%) in CCSD(T) (on the 1 that gave a value). No scored case had Rh or Ir. The double hybrid ωB97M(2) can break down on Ni and Co complexes: it gives 4.0 eV for Ni(CO)4 → Ni + 4 CO, over twice CCSD(T)'s 1.9. No scored case had Co.", "enthalpy_at_25_°C_eV": {"CCSD(T)": -2.12, "ωB97M-V": -3.42, "ωB97M(2)": -1.59}}}, "doses": [{"dose": "NiCp(NO)", "sum": "2 NiSi(s) + NiCp(NO)(g) → Ni3Si2(s) + 1/2 CpH(g) + 1/2 cyclo[CCHCHCHCH]* + N* + O*", "steps": [{"step": "NiCp(NO)(g) → NiCp(NO)*", "rev-vdW-DF2": [-1.54, 0.0, 3.8, 3.8, 3.7], "r²SCAN+rVV10": [-1.83, 0.0, 3.8, 3.8, 3.7], "optB88-vdW": [-1.71, 0.0, 3.8, 3.8, 3.7], "RPBE": [-0.19, 0.0, 1.1, 0.9, 0.8]}, {"step": "NiCp(NO)* → Ni(Cp)* + NO*", "rev-vdW-DF2": [-0.44, 0.45, 8.6, 9.4, 10.0], "r²SCAN+rVV10": [-0.25, 0.51, 8.0, 9.0, 9.6], "optB88-vdW": [-0.45, 0.55, 7.6, 8.6, 9.3], "RPBE": [-0.32, 0.41, 9.0, 9.8, 10.3], "bonds_at_the_saddle": "Ni–N 2.25 Å", "log10_prefactor": 13.4}, {"step": "Ni(Cp)* → Ni* + (Cp)*", "rev-vdW-DF2": [0.28, 0.51, 7.8, 8.8, 9.4], "r²SCAN+rVV10": [0.31, 0.62, 6.7, 7.8, 8.6], "optB88-vdW": [0.23, 0.49, 8.0, 8.9, 9.5], "RPBE": [0.17, 0.51, 7.9, 8.8, 9.4], "bonds_at_the_saddle": "Ni–C 2.39 Å", "log10_prefactor": 13.2}, {"step": "(Cp)* → cyclo[CCHCHCHCH]* + H*", "times": "1/2", "rev-vdW-DF2": [0.08, 1.33, -0.6, 1.6, 3.2], "r²SCAN+rVV10": [-0.07, 1.25, 0.2, 2.3, 3.7], "optB88-vdW": [0.13, 1.44, -1.8, 0.6, 2.3], "RPBE": [0.25, 1.5, -2.4, 0.1, 1.9], "bonds_at_the_saddle": "C–H 1.75 Å", "log10_prefactor": 13.3}, {"step": "(Cp)* + H* → CpH*", "times": "1/2", "rev-vdW-DF2": [-0.36, 0.89, 3.7, 5.2, 6.3], "r²SCAN+rVV10": [-0.34, 0.99, 2.6, 4.3, 5.6], "optB88-vdW": [-0.31, 0.96, 2.9, 4.6, 5.8], "RPBE": [-0.25, 0.92, 3.3, 4.9, 6.1], "bonds_at_the_saddle": "C–H 1.33 Å", "log10_prefactor": 13.0}, {"step": "CpH* → CpH(g)", "times": "1/2", "rev-vdW-DF2": [1.46, 1.46, 3.5, 6.1, 7.8], "r²SCAN+rVV10": [1.65, 1.65, 1.5, 4.4, 6.4], "optB88-vdW": [1.48, 1.48, 3.3, 5.9, 7.7], "RPBE": [0.45, 0.45, 13.0, 13.1, 13.1], "log10_prefactor": 18.9}, {"step": "NO* → N* + O*", "rev-vdW-DF2": [-1.26, 0.35, 10.1, 10.7, 11.1], "r²SCAN+rVV10": [-1.3, 0.4, 9.6, 10.3, 10.8], "optB88-vdW": [-1.36, 0.35, 10.0, 10.7, 11.1], "RPBE": [-1.35, 0.37, 9.8, 10.5, 11.0], "bonds_at_the_saddle": "N–O 1.80 Å", "log10_prefactor": 13.8}, {"step": "Ni* → Ni(s)", "reaction_energy_eV": {"rev-vdW-DF2": 0.28, "r²SCAN+rVV10": 0.28, "optB88-vdW": 0.23, "RPBE": 0.4}}, {"step": "3 NiSi(s) → Ni3Si2(s) + Si*", "times": "2/3", "reaction_energy_eV": {"rev-vdW-DF2": 0.52, "r²SCAN+rVV10": 0.54, "optB88-vdW": 0.48, "RPBE": 0.37}}, {"step": "1/2 Ni(s) + Si* → 1/2 NiSi2(s)", "times": "2", "reaction_energy_eV": {"rev-vdW-DF2": -0.59, "r²SCAN+rVV10": -0.73, "optB88-vdW": -0.47, "RPBE": -0.49}}, {"step": "3/4 NiSi2(s) → 1/4 Ni3Si2(s) + Si*", "times": "4/3", "reaction_energy_eV": {"rev-vdW-DF2": 0.2, "r²SCAN+rVV10": 0.36, "optB88-vdW": 0.12, "RPBE": 0.12}}]}, {"dose": "Si2Cl6", "sum": "Ni3Si2(s) + 1/2 Si2Cl6(g) → 3 NiSi(s) + 3 Cl*", "steps": [{"step": "Si2Cl6(g) → Si2Cl6*", "times": "1/2", "rev-vdW-DF2": [-0.49, 0.0, 4.7, 4.6, 4.2], "r²SCAN+rVV10": [-0.51, 0.0, 4.7, 4.7, 4.3], "optB88-vdW": [-0.65, 0.0, 4.7, 4.7, 4.6], "RPBE": [0.38, 0.38, -4.0, -3.1, -2.4]}, {"step": "Si2Cl6* → SiCl2SiCl3* + Cl*", "times": "1/2", "rev-vdW-DF2": [-1.06, 5.7, 6.9, 7.7], "r²SCAN+rVV10": [-1.15, 0.8, 3.9, 5.4, 6.4], "optB88-vdW": [-1.06, 0.64, 5.6, 6.8, 7.6], "RPBE": [-0.78, 1.09, 0.8, 2.8, 4.2], "bonds_at_the_saddle": "Si–Cl 2.16 Å", "log10_prefactor": 12.4}, {"step": "SiCl2SiCl3* → SiCl3* + SiCl2*", "times": "1/2", "note": "In DFT further bonds parted beyond its top.", "rev-vdW-DF2": [-0.27, 0.56, 6.9, 7.9, 8.6], "r²SCAN+rVV10": [-0.26, 0.72, 5.2, 6.5, 7.5], "optB88-vdW": [-0.24, 0.57, 6.8, 7.8, 8.6], "RPBE": [-0.17, 0.89, 3.4, 5.0, 6.2], "bonds_at_the_saddle": "Si–Si 2.88 Å", "log10_prefactor": 12.9}, {"step": "SiCl3* → SiCl2* + Cl*", "times": "1/2", "rev-vdW-DF2": [0.07, 0.85, 3.6, 5.1, 6.2], "r²SCAN+rVV10": [0.15, 1.01, 1.8, 3.7, 5.0], "optB88-vdW": [0.09, 0.93, 2.7, 4.4, 5.6], "RPBE": [0.03, 1.05, 1.4, 3.3, 4.7], "bonds_at_the_saddle": "Si–Cl 2.32 Å", "log10_prefactor": 12.6}, {"step": "SiCl2* → SiCl* + Cl*", "rev-vdW-DF2": [-0.21, 0.19, 10.7, 11.0, 11.2], "r²SCAN+rVV10": [-0.26, 0.22, 10.4, 10.8, 11.0], "optB88-vdW": [-0.19, 0.22, 10.3, 10.7, 11.0], "RPBE": [-0.19, 0.22, 10.3, 10.7, 11.0], "bonds_at_the_saddle": "Si–Cl 2.41 Å", "log10_prefactor": 12.7}, {"step": "SiCl* → Cl* + Si*", "rev-vdW-DF2": [-0.56, 0.34, 9.0, 9.7, 10.1], "r²SCAN+rVV10": [-0.58, 0.38, 8.5, 9.2, 9.7], "optB88-vdW": [-0.59, 0.35, 8.9, 9.5, 10.0], "RPBE": [-0.55, 0.43, 8.1, 8.9, 9.4], "bonds_at_the_saddle": "Si–Cl 3.57 Å", "log10_prefactor": 12.6}, {"step": "Ni3Si2(s) + Si* → 3 NiSi(s)", "reaction_energy_eV": {"rev-vdW-DF2": -0.52, "r²SCAN+rVV10": -0.54, "optB88-vdW": -0.48, "RPBE": -0.37}}]}, {"dose": "H2", "sum": "1/2 cyclo[CCHCHCHCH]* + 9/2 H2(g) + 3 Cl* + N* + O* → 1/2 CpH(g) + 3 HCl(g) + NH3(g) + H2O(g)", "steps": [{"step": "H2(g) → H2*", "times": "9/2", "rev-vdW-DF2": [-0.05, 0.0, 5.8, 5.7, 5.7], "r²SCAN+rVV10": [-0.04, 0.0, 5.8, 5.7, 5.7], "optB88-vdW": [-0.06, 0.0, 5.8, 5.7, 5.7], "RPBE": [0.02, 0.02, 5.8, 5.7, 5.7]}, {"step": "H2* → 2 H*", "times": "9/2", "rev-vdW-DF2": [-0.52, 0.8, 1.8, 3.0, 3.9], "r²SCAN+rVV10": [-0.79, 0.79, 1.9, 3.2, 4.0], "optB88-vdW": [-0.54, 0.83, 1.5, 2.8, 3.7], "RPBE": [-0.45, 0.91, 0.6, 2.1, 3.1], "bonds_at_the_saddle": "H–H 1.08 Å", "log10_prefactor": 10.1}, {"step": "cyclo[CCHCHCHCH]* + H* → (Cp)*", "times": "1/2", "rev-vdW-DF2": [-0.08, 1.25, 0.3, 2.6, 4.2], "r²SCAN+rVV10": [0.07, 1.33, -0.5, 1.9, 3.6], "optB88-vdW": [-0.13, 1.31, -0.4, 2.0, 3.7], "RPBE": [-0.25, 1.25, 0.3, 2.5, 4.2], "bonds_at_the_saddle": "C–H 1.75 Å", "log10_prefactor": 13.6}, {"step": "(Cp)* + H* → CpH*", "times": "1/2", "values": "as above"}, {"step": "CpH* → CpH(g)", "times": "1/2", "values": "as above"}, {"step": "Cl* + H* → HCl*", "times": "3", "rev-vdW-DF2": [1.38, 1.63, -3.2, -0.4, 1.7], "r²SCAN+rVV10": [1.62, 1.89, -6.0, -2.6, -0.3], "optB88-vdW": [1.44, 1.69, -3.9, -0.9, 1.2], "RPBE": [1.24, 1.66, -3.6, -0.6, 1.4], "bonds_at_the_saddle": "Cl–H 1.53 Å", "log10_prefactor": 14.0}, {"step": "HCl* → HCl(g)", "times": "3", "rev-vdW-DF2": [0.2, 0.2, 12.0, 12.2, 12.3], "r²SCAN+rVV10": [0.2, 0.2, 12.0, 12.2, 12.3], "optB88-vdW": [0.23, 0.23, 11.7, 11.9, 12.1], "RPBE": [-0.01, 0.0, 13.0, 13.1, 13.1], "log10_prefactor": 13.9}, {"step": "H* + O* → OH*", "times": "4", "rev-vdW-DF2": [-0.78, 0.72, 5.7, 6.9, 7.8], "r²SCAN+rVV10": [-0.86, 0.81, 4.8, 6.1, 7.1], "optB88-vdW": [-0.68, 0.81, 4.7, 6.1, 7.1], "RPBE": [-0.75, 0.88, 4.0, 5.5, 6.6], "bonds_at_the_saddle": "O–H 1.48 Å", "log10_prefactor": 13.3}, {"step": "OH* + N* → NH* + O*", "rev-vdW-DF2": [0.07, 0.07, 11.8, 12.0, 12.2], "r²SCAN+rVV10": [0.1, 0.1, 11.4, 11.7, 11.9], "optB88-vdW": [0.07, 0.07, 11.7, 12.0, 12.1], "RPBE": [0.09, 0.09, 11.6, 11.8, 12.0], "bonds_at_the_saddle": "N–H 1.28 Å, H–O 1.25 Å", "log10_prefactor": 12.6}, {"step": "NH* + OH* → NH2* + O*", "rev-vdW-DF2": [-0.09, 0.15, 11.4, 11.5, 11.6], "r²SCAN+rVV10": [-0.2, 0.05, 12.5, 12.4, 12.3], "optB88-vdW": [-0.12, 0.2, 10.9, 11.1, 11.2], "RPBE": [-0.26, 0.21, 10.8, 11.0, 11.1], "bonds_at_the_saddle": "N–H 1.29 Å, H–O 1.24 Å", "log10_prefactor": 12.8}, {"step": "NH2* + OH* → NH3* + O*", "note": "Its lowest proposed path had no saddle. Any further barrier is the height of a pose on that path over the lowest one.", "rev-vdW-DF2": [1.05, 1.05, 0.9, 3.0, 4.5], "r²SCAN+rVV10": [1.22, 1.22, -0.9, 1.5, 3.3], "optB88-vdW": [1.05, 1.05, 0.9, 3.1, 4.6], "RPBE": [1.02, 1.02, 1.2, 3.3, 4.8], "log10_prefactor": 12.3}, {"step": "NH3* → NH3(g)", "rev-vdW-DF2": [0.78, 0.78, 8.1, 9.3, 10.1], "r²SCAN+rVV10": [0.95, 0.95, 6.2, 7.7, 8.8], "optB88-vdW": [0.75, 0.75, 8.3, 9.5, 10.3], "RPBE": [0.38, 0.38, 12.3, 12.8, 13.1], "log10_prefactor": 16.1}, {"step": "OH* + H* → H2O*", "rev-vdW-DF2": [1.16, 1.65, -4.2, -1.2, 0.8], "r²SCAN+rVV10": [1.35, 1.85, -6.3, -3.0, -0.6], "optB88-vdW": [1.26, 1.77, -5.5, -2.4, -0.1], "RPBE": [1.13, 1.73, -5.1, -2.0, 0.2], "bonds_at_the_saddle": "O–H 1.32 Å", "log10_prefactor": 13.2}, {"step": "H2O* → H2O(g)", "rev-vdW-DF2": [0.26, 0.26, 12.7, 13.0, 13.1], "r²SCAN+rVV10": [0.35, 0.35, 11.8, 12.2, 12.5], "optB88-vdW": [0.25, 0.25, 12.9, 13.1, 13.1], "RPBE": [-0.05, 0.0, 13.0, 13.1, 13.1], "log10_prefactor": 15.3}]}]}, "competing_reactions": {"fastest_steps_of_each_reactant_and_ligand": {"NiCp(NO)*": [{"step": "NiCp(NO)* → Ni(NO)* + (Cp)*", "rev-vdW-DF2": [0.02, 0.23, 10.9, 11.3, 11.6], "r²SCAN+rVV10": [0.13, 0.38, 9.4, 10.1, 10.6], "optB88-vdW": [0.14, 0.29, 10.4, 10.9, 11.3], "RPBE": [-0.3, 0.17, 11.6, 11.9, 12.1], "bonds_at_the_saddle": "Ni–C 2.22 Å", "log10_prefactor": 13.4}, {"step": "NiCp(NO)* → Ni(Cp)* + NO*", "values": "as above"}, {"step": "NiCp(NO)* → NiCp(NO)(g)", "rev-vdW-DF2": [1.54, 1.54, 1.3, 4.1, 6.0], "r²SCAN+rVV10": [1.83, 1.83, -1.8, 1.5, 3.8], "optB88-vdW": [1.71, 1.71, -0.5, 2.6, 4.7], "RPBE": [0.19, 0.19, 13.0, 13.1, 13.1], "log10_prefactor": 17.7}], "Si2Cl6*": [{"step": "Si2Cl6* → Si2Cl6(g)", "rev-vdW-DF2": [0.49, 0.49, 12.4, 13.1, 13.1], "r²SCAN+rVV10": [0.51, 0.51, 12.2, 13.0, 13.1], "optB88-vdW": [0.65, 0.65, 10.7, 11.7, 12.4], "RPBE": [-0.38, 0.0, 13.0, 13.1, 13.1], "log10_prefactor": 17.4}, {"step": "Si2Cl6* → SiCl2SiCl3* + Cl*", "values": "as above"}, {"step": "Si2Cl6* → 2 SiCl3*", "note": "Its top isn't a converged saddle, but is held where a learned potential's was.", "rev-vdW-DF2": [-1.41, 2.0, 3.9, 5.2], "r²SCAN+rVV10": [-1.57, 1.26, -0.4, 1.9, 3.5], "optB88-vdW": [-1.39, 1.04, 1.9, 3.8, 5.1], "RPBE": [-0.98, 1.57, -3.8, -0.9, 1.2], "log10_prefactor": 12.9}], "H2*": [{"step": "H2* → H2(g)", "rev-vdW-DF2": [0.05, 0.05, 11.3, 11.2, 11.1], "r²SCAN+rVV10": [0.04, 0.04, 11.4, 11.3, 11.2], "optB88-vdW": [0.06, 0.06, 11.1, 11.1, 11.0], "RPBE": [-0.02, 0.0, 12.0, 11.8, 11.6], "log10_prefactor": 11.6}, {"step": "H2* → 2 H*", "values": "as above"}], "(Cp)*": [{"step": "(Cp)* → cyclo[CCHCHCHCH]* + H*", "values": "as above"}, {"step": "(Cp)* → CHCHCHCHCH*", "rev-vdW-DF2": [0.44, 1.66, -4.8, -1.9, 0.2], "r²SCAN+rVV10": [0.29, 1.63, -4.4, -1.5, 0.5], "optB88-vdW": [0.39, 1.69, -5.1, -2.1, 0.0], "RPBE": [0.52, 1.88, -7.1, -3.8, -1.4], "bonds_at_the_saddle": "C–C 2.45 Å", "log10_prefactor": 12.8}], "NO*": [{"step": "NO* → N* + O*", "values": "as above"}, {"step": "NO* → NO(g)", "rev-vdW-DF2": [1.63, 1.63, 0.4, 3.3, 5.4], "r²SCAN+rVV10": [1.42, 1.42, 2.7, 5.2, 7.0], "optB88-vdW": [1.77, 1.77, -1.0, 2.2, 4.4], "RPBE": [0.96, 0.96, 7.6, 9.3, 10.4], "log10_prefactor": 17.7}]}, "the_precursor_alone": {"about": "One dose and purge of the precursor on the clean face at 400 °C, in rev-vdW-DF2's simulation.", "gases_given_off_less_taken_up_per_nm2": {"NiCp(NO)(g)": -3.6, "CpH(g)": 1.2, "NH3(g)": 0.0075}, "left_on_each_nm2": {"O*": 3.6, "N*": 3.6, "cyclo[CH(Si)CHCHCHCH]*": 1.3, "cyclo[CCHCHCHCH]*": 1.2, "Si*": 0.092}, "one_of_its_routes": "NiSi2(s) + NiCp(NO)(g) → 2 NiSi(s) + 1/2 CpH(g) + 1/2 cyclo[CCHCHCHCH]* + N* + O*", "steps": [{"step": "NiCp(NO)(g) → NiCp(NO)*", "values": "as above"}, {"step": "NiCp(NO)* → Ni(Cp)* + NO*", "values": "as above"}, {"step": "Ni(Cp)* → Ni* + (Cp)*", "values": "as above"}, {"step": "(Cp)* → cyclo[CCHCHCHCH]* + H*", "times": "1/2", "values": "as above"}, {"step": "(Cp)* + H* → CpH*", "times": "1/2", "values": "as above"}, {"step": "CpH* → CpH(g)", "times": "1/2", "values": "as above"}, {"step": "NO* → N* + O*", "values": "as above"}, {"step": "Ni* → Ni(s)", "values": "as above"}, {"step": "NiSi2(s) → NiSi(s) + Si*", "times": "2", "reaction_energy_eV": {"rev-vdW-DF2": 0.1, "r²SCAN+rVV10": 0.3, "optB88-vdW": -0.01, "RPBE": 0.04}}, {"step": "1/2 Ni(s) + Si* → 1/2 NiSi2(s)", "times": "2", "values": "as above"}]}, "by_thermodynamics": {"about": "Each reactant's most favourable overall reaction by itself or with the film, whatever its rate, among the calculated solids and this network's gases, by rev-vdW-DF2's free energy at 300 °C.", "NiCp(NO)": {"reaction": "29/4 NiSi2(s) + NiCp(NO)(g) → 1/4 Si3N4(s) + 33/4 NiSi(s) + 1/2 SiO2(s) + 5 SiC(s) + 5/2 H2(g)", "electronic energy, and free energy at 200, 300 and 400 °C with each gas at 1 bar, in eV": {"rev-vdW-DF2": [-11.01, -11.57, -11.58, -11.6], "r²SCAN+rVV10": [-11.42, -11.98, -11.99, -12.01], "optB88-vdW": [-11.86, -12.43, -12.44, -12.45], "RPBE": [-8.03, -8.59, -8.6, -8.62]}, "agreement": "The functionals agree on the sign at 300 °C, where they differ by up to 3.84 eV, or 34% of its mean size."}, "Si2Cl6": {"reaction": "Si2Cl6(g) → 1/2 Si(s) + 3/2 SiCl4(g)", "electronic energy, and free energy at 200, 300 and 400 °C with each gas at 1 bar, in eV": {"rev-vdW-DF2": [-0.11, -0.37, -0.41, -0.46], "r²SCAN+rVV10": [-0.16, -0.42, -0.46, -0.51], "optB88-vdW": [-0.07, -0.33, -0.38, -0.42], "RPBE": [-0.11, -0.38, -0.42, -0.47]}, "agreement": "The functionals agree on the sign at 300 °C, where they differ by up to 0.08 eV, or 19% of its mean size."}, "H2": "none"}, "decomposition_in_the_gas": {"method": "Single points in Gaussian bases in our DFT code, on PBE0-D3(BJ) structures, for the single steps that a search with the learned potential OrbMol-v2 found likeliest. Saddles have transition-state theory's rates, and bonds that break without one a ceiling, from rejoining at every collision. The rates are for 10 Pa of the vapour in 100 Pa of N2, and are forward ones alone, so less is lost where the products rejoin. Surfaces, chains and routes of several steps aren't counted, and can be far faster. Against 5 measured rates of silanes' and aluminium alkyls' eliminations at high pressure, the rates were off by a mean factor of 18.1 in ωB97M-V, 19.8 in PBE0-D3(BJ) and 86.0 in r²SCAN-D4. As free-energy barriers, in ωB97M-V, 8 differences between them of over 0.2 eV (0.68 on average) were 29% off, and 100% had the right sign. So ωB97M-V missed our pass mark (tenfold, with differences under 50% off and 85% right in sign). No transition metal's rate was checked, nor the slowing at low pressure. These rates aren't in the simulation.", "NiCp(NO)": {"fastest_at_400_°C": "NiCp(NO) → NiCp + NO", "doubts": ["Some of these results are doubtful; see the notes after them."], "log10 of a ceiling on the calculated channels' forward rate per second at 200, 300 and 400 °C": {"ωB97M-V": [-5.5, -1.3, 1.3], "PBE0-D3(BJ)": [-10.2, -5.0, -1.4], "r²SCAN-D4": [-22.2, -14.8, -9.7], "ωB97M(2)": [-17.9, -11.3, -6.7], "CCSD(T)": [-17.3, -10.8, -6.3]}, "notes_on_the_results": {"doubts": ["ωB97M-V's energy of NiCp(NO) → NiCp + NO is 108 kJ/mol below CCSD(T)'s 351 (both electronic), so the main value is unsure."]}}, "Si2Cl6": {"fastest_at_400_°C": "Si2Cl6 → SiCl4 + SiCl2", "log10 of the calculated channels' forward rate per second at 200, 300 and 400 °C": {"ωB97M-V": [-7.2, -3.5, -1.0], "PBE0-D3(BJ)": [-7.7, -3.9, -1.3], "r²SCAN-D4": [-7.7, -4.0, -1.3], "ωB97M(2)": [-8.3, -4.4, -1.7], "CCSD(T)": [-8.8, -4.8, -2.1]}}, "H2": {"fastest_at_400_°C": "H2 → 2 H", "log10 of a ceiling on the calculated channels' forward rate per second at 200, 300 and 400 °C": {"ωB97M-V": [-39.8, -31.6, -25.8], "PBE0-D3(BJ)": [-38.0, -30.1, -24.5], "r²SCAN-D4": [-39.4, -31.3, -25.6], "ωB97M(2)": [-39.8, -31.6, -25.8], "CCSD(T)": [-40.2, -31.9, -26.1]}}}}, "simulated_growth": {"about": "Simulated every 25 °C. Growth is the metal's atoms a nm² in the last cycle, and counts from 0.15. It's unlimited, as in chemical vapour deposition, if it's over 30 or if a dose of the precursor by itself still deposits over a quarter as much after 200 to 1,900 s of it, on the shared steps, which lack any traps or routes that this cycle's add. That deposit may then still be changing, by tenfold or more. What one reactant deposits otherwise is named at about that share, and etching is a net loss of the metal. Such rates assume an endless supply of gas. Self-limited growth needn't be saturated, since the cycle may clear the residues that stop a reactant by itself. A window is where growth is self-limited, the metal's share of the deposit is within 9 at.% of the film's, the precursor doesn't go on depositing with its residues, and no foreign solid is named. One is named only if it's favoured at the end of every dose (in unlimited growth, of the precursor's), among the elements and the incomplete set of compounds, nearly all binary, that were calculated. The face also has to hold over one atom a nm² of each of its foreign elements, even if only in whole ligands, so a solid may be favoured within a window too. Of several, the one that gains most for each of its atoms is named, though another may be more stable. All four functionals put every checked deposition from a halide, a carbonyl or RuO4 too far uphill, by about half of its enthalpy's mean size, so a lack of growth, or etching, may be false even where they agree.", "doubt": "Any metal from the precursor by itself grows at this compound face's rates, though it would soon cover the face, so such growth may be false. The precursor's carbon has no sink in the model's main runs, so any that stays shuts the face, and limits the growth by assumption. A lack of deposition by the precursor alone, or a window's upper end, is therefore no sign that it's stable. In the other limit, if its carbon can also become graphite with no barrier, which may be too easy, the precursor alone still stops up to 650 °C in rev-vdW-DF2. Other residues, or fragments that don't reach bare C, can still shut the face, so that is no sign of stability either. Near or below the simulated amounts of N* and O*, DFT's layers rebuild the face or react, so their saturation is unsure, and a real face may go on reacting.", "rev-vdW-DF2": {"outcomes": {"50 to 250 °C": "no growth of NiSi2, with solid Si3N4 favoured", "275 to 450 °C": "no growth of NiSi2, with solid SiO2 favoured", "475 to 650 °C": "self-limited growth, off the film's composition, with solid SiO2 favoured"}, "°C": [100, 150, 200, 250, 300, 350, 400], "Ni in a cycle": [0, 0, 0.01, 0.043, 0, 0.0061, 0.022], "Si in a cycle": [0, 0, 0.011, 0, 0.035, 0.086, 0.044], "Ni from the precursor alone, with no sink for its carbon": [0, 0, 0, 0, 0, 0, 0], "Ni from the precursor alone, if its residues can form solids, and its carbon graphite, with no barrier": [0, 0, 0, 0, 0, 0, 0], "still_changing_in_the_last_cycle": "275, 325 to 375 and 425 °C", "earlier_cycles_that_did_grow_where_the_last_doesn't,_if_ten_or_more": {"300 °C": 36, "325 °C": 23, "350 °C": 16, "375 °C": 12, "400 °C": 11}, "C left in broken ligands by its first dose": [14, 14, 16, 18, 14, 13, 12], "at_400_°C_where_the_cycles_give_no_growth": {"left_on_each_nm2": {"O*": 11, "Si*": 4.7, "Cl*": 0.1}, "most_limiting_step": "OH* + H* → H2O*, in the dose and purge of H2. Its barrier on the bare face is 1.65 eV. Made ten times faster both ways, it raises the growth a few cycles later from 0.022 to 0.26, the most of 19 tried that pile up no residue. Over the last 20 of 200 more cycles the mean growth is 0.25 with that haste, and 0.022 without."}}, "r²SCAN+rVV10": {"outcomes": {"50 to 250 °C": "no growth of NiSi2, with solid Si3N4 favoured", "275 to 400 °C": "no growth of NiSi2, with solid SiO2 favoured", "425 to 625 °C": "self-limited growth, off the film's composition, with solid SiO2 favoured", "650 °C": "self-limited growth, off the film's composition, with solid C favoured"}, "°C": [100, 150, 200, 250, 300, 350, 400], "Ni in a cycle": [0, 0.0066, 0.032, 0.013, 0.023, 0.042, 0.11], "Si in a cycle": [0, 0, 0.0075, 0, 0, 0.015, 0.058], "Ni from the precursor alone, with no sink for its carbon": [0, 0, 0, 0, 0, 0, 0], "Ni from the precursor alone, if its residues can form solids, and its carbon graphite, with no barrier": [0, 0, 0, 0, 0, 0, 0], "still_changing_in_the_last_cycle": "225 to 275, 375 and 550 to 575 °C", "earlier_cycles_that_did_grow_where_the_last_doesn't,_if_ten_or_more": {"250 °C": 11, "275 °C": 29, "300 °C": 22, "325 °C": 16, "350 °C": 12, "400 °C": 10}, "C left in broken ligands by its first dose": [13, 15, 18, 18, 18, 16, 14], "at_400_°C_where_the_cycles_give_no_growth": {"left_on_each_nm2": {"O*": 11, "Cl*": 1.2}, "most_limiting_step": "Cl* + H* → HCl*, in the dose and purge of H2. Its barrier on the bare face is 1.89 eV. Made ten times faster both ways, it raises the growth a few cycles later from 0.11 to 0.16, the most of 15 tried that pile up no residue. Over the last 20 of 200 more cycles the mean growth is 0.19 with that haste, and 0.11 without."}}, "optB88-vdW": {"outcomes": {"50 to 250 °C": "no growth of NiSi2, with solid Si3N4 favoured", "275 to 575 °C": "no growth of NiSi2, with solid SiO2 favoured", "600 to 650 °C": "self-limited growth, off the film's composition, with solid SiO2 favoured"}, "°C": [100, 150, 200, 250, 300, 350, 400], "Ni in a cycle": [0, 0, 0.0077, 0.031, 0, 0, 0], "Si in a cycle": [0, 0, 0.012, 0, 0.026, 0, 0], "Ni from the precursor alone, with no sink for its carbon": [0, 0, 0, 0, 0, 0, 0], "Ni from the precursor alone, if its residues can form solids, and its carbon graphite, with no barrier": [0, 0, 0, 0, 0, 0, 0], "still_changing_in_the_last_cycle": "325 °C", "earlier_cycles_that_did_grow_where_the_last_doesn't,_if_ten_or_more": {"325 °C": 30, "350 °C": 19, "375 °C": 13, "400 °C": 11}, "C left in broken ligands by its first dose": [14, 14, 14, 16, 18, 14, 13], "at_400_°C_where_the_cycles_give_no_growth": {"left_on_each_nm2": {"O*": 11, "Cl*": 1.3, "Si*": 0.32}, "most_limiting_step": "OH* + H* → H2O*, in the dose and purge of H2. Its barrier on the bare face is 1.77 eV. Made ten times faster both ways, it raises the growth a few cycles later from 0.003 to 0.0075, the most of 21 tried that pile up no residue. Over the last 20 of 200 more cycles the mean growth is 0.0075 with that haste, and 0.003 without."}}, "RPBE": {"outcomes": {"50 to 150 °C": "no growth of NiSi2", "175 to 300 °C": "no growth of NiSi2, with solid Si3N4 favoured", "325 °C": "no growth of NiSi2, with solid SiO2 favoured", "350 °C": "no growth of NiSi2, with solid C favoured", "375 to 450 °C": "no growth of NiSi2, with solid SiO2 favoured", "475 to 575 °C": "no growth of NiSi2, with solid C favoured", "600 to 650 °C": "self-limited growth, off the film's composition, with solid C favoured"}, "°C": [100, 150, 200, 250, 300, 350, 400], "Ni in a cycle": [0, 0, 0, 0, 0.0053, 0.014, 0], "Si in a cycle": [0, 0, 0, 0, 0, 0.012, 0], "Ni from the precursor alone, with no sink for its carbon": [0, 0, 0, 0, 0, 0.012, 0.005], "Ni from the precursor alone, if its residues can form solids, and its carbon graphite, with no barrier": [0, 0, 0, 0, 0, 0.011, 0], "still_changing_in_the_last_cycle": "350, 400 and 475 °C", "earlier_cycles_that_did_grow_where_the_last_doesn't,_if_ten_or_more": {"400 °C": 39}, "C left in broken ligands by its first dose": [0, 0, 0.046, 0.91, 2.3, 3.5, 4.4], "at_400_°C_where_the_cycles_give_no_growth": {"left_on_each_nm2": {"O*": 6.9, "Ni*": 4.8, "Ni(cyclo[CCHCHCHCH])*": 0.87, "OH*": 0.13}, "most_limiting_step": "The face is still slowly filling with O, of which the doses remove less than they bring."}}, "rev-vdW-DF2, if every adsorbate crowds every other": {"50 to 500 °C": "no growth of NiSi2, with solid Si3N4 favoured", "525 to 600 °C": "no growth of NiSi2, with solid C favoured", "625 °C": "self-limited growth, off the film's composition, with solid C favoured", "650 °C": "self-limited growth, off the film's composition, with solid C favoured; the precursor by itself deposits more if its residues can form Ni3C (which is unstable to its elements at 300 °C, and so stands for an impure film)"}, "rev-vdW-DF2, if a metal atom can join or leave the film with one halogen, as at a kink": {"50 to 250 °C": "no growth of NiSi2, with solid Si3N4 favoured", "275 to 450 °C": "no growth of NiSi2, with solid SiO2 favoured", "475 to 650 °C": "self-limited growth, off the film's composition, with solid SiO2 favoured"}}, "one_simulated_cycle": {"about": "Cycle 100 of rev-vdW-DF2's simulation at 475 °C, on each nm². Only the largest amounts are given.", "doses": [{"dose": "NiCp(NO)", "gases_given_off_less_taken_up": {"NiCp(NO)(g)": -0.19, "CpH(g)": 0.043, "NO(g)": 0.0069}, "left_after_its_purge": {"O*": 10, "CHCHC*": 0.18, "N*": 0.18, "cyclo[CH(Si)CHCHCHCH]*": 0.089, "Si*": 0.083, "cyclo[CCHCHCHCH]*": 0.056}, "change_in_solids": {"NiSi(s)": -0.28, "Ni3Si2(s)": 0.11, "Ni2Si(s)": 0.061}}, {"dose": "Si2Cl6", "gases_given_off_less_taken_up": {"SiCl2(g)": 0.88, "Si2Cl6(g)": -0.54}, "left_after_its_purge": {"O*": 10, "Cl*": 1.4, "CHCHC*": 0.18, "N*": 0.18, "cyclo[CH(Si)CHCHCHCH]*": 0.077, "Si*": 0.068}, "change_in_solids": {"NiSi(s)": 0.5, "Ni3Si2(s)": -0.12, "Ni2Si(s)": -0.065}}, {"dose": "H2", "gases_given_off_less_taken_up": {"HCl(g)": 1.4, "H2(g)": -1.3, "H2O(g)": 0.18, "NH3(g)": 0.18, "CpH(g)": 0.14, "C2H2(g)": 0.0089, "SiCl2(g)": 0.008}, "left_after_its_purge": {"O*": 10, "CHCHC*": 0.18, "Si*": 0.16}, "change_in_solids": {"NiSi(s)": -0.04}}]}, "simulated_window_up_to_400_°C": {"rev-vdW-DF2": "none", "r²SCAN+rVV10": "none", "optB88-vdW": "none", "RPBE": "none", "agreement": "No functional has one.", "rev-vdW-DF2, if every adsorbate crowds every other": "none", "rev-vdW-DF2, if a metal atom can join or leave the film with one halogen, as at a kink": "none"}}